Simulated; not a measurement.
{"formula": "CsZnPO4", "space_group": "Pna2_1", "property": "shifts of the vibrations at Γ with pressure", "method": {"name": "harmonic modes at Γ, from force constants by perturbation theory in r²SCAN, in cells with 2% less and more volume, with the shape and atoms relaxed", "program": "The DFT code, with our own scripts for the modes and their slopes", "known_error": "In our tests on 14 insulators without moments, half of 62 measured slopes, all under 10 cm⁻¹ per GPa, were met within 0.4, and nine in ten within 1.1."}, "notes": ["A Grüneisen parameter is −d ln ν/d ln V, and a slope is that times the frequency over the bulk modulus, both at zero pressure and 0 K.", "A line whose frequency is imaginary or zero is given no shift.", "Under 50 cm⁻¹ neither a Grüneisen parameter nor a slope counts as a value, since a small error in the forces can change them much.", "In our tests, two codes' Grüneisen parameters differed by up to 0.15 for lines above 170 cm⁻¹, and mostly by up to 0.4 for those from 90 to 150, and none under 90 was compared. For a line near 90 cm⁻¹ that pressure softens fast, they were −5.9 and −4.4.", "Polar modes are taken at their transverse frequencies.", "A negative frequency is an imaginary one.", "The remaining notes are on the crystal's structure and ground state.", "The gap in r²SCAN is typically 20 to 30% too narrow, by our tests."], "caution": "Some of these results are doubtful; see the notes after them.", "structure": {"cell": {"a": 9.387, "b": 9.269, "c": 5.406}, "sites": [["Cs", "4a", 0.0033, 0.2061, 0], ["Zn", "4a", 0.174, 0.5852, 0.0056], ["P", "4a", 0.1923, 0.4134, 0.5068], ["O", "4a", 0.0306, 0.3928, 0.5098], ["O", "4a", 0.2361, 0.7757, 0.105], ["O", "4a", 0.2362, 0.5411, 0.6743], ["O", "4a", 0.2449, 0.4447, 0.2411]], "relaxed_in": "r²SCAN", "starting_structure": "a calculated one from the Materials Project"}, "values": {"highest_mode_slope_cm-1_per_GPa": null, "highest_mode_gruneisen_parameter": null, "least_gruneisen_parameter_of_modes_from_50_cm-1": null, "modes": [{"frequency_cm-1": -30, "symmetry": "A2", "allowed_in": "Raman", "gruneisen_parameter": null, "slope_cm-1_per_GPa": null, "kinetic_energy_and_motion": "O 58%, Cs 31%"}, {"frequency_cm-1": 37, "symmetry": "A1", "allowed_in": "Raman and infrared", "gruneisen_parameter": null, "slope_cm-1_per_GPa": null, "kinetic_energy_and_motion": "O 47%, Zn 25%, Cs 21%"}, {"frequency_cm-1": 47, "symmetry": "B1", "allowed_in": "Raman and infrared", "gruneisen_parameter": null, "slope_cm-1_per_GPa": null, "kinetic_energy_and_motion": "Cs 91%"}, {"frequency_cm-1": 48, "symmetry": "B2", "allowed_in": "Raman and infrared", "gruneisen_parameter": null, "slope_cm-1_per_GPa": null, "kinetic_energy_and_motion": "Cs 67%, O 24%"}, {"frequency_cm-1": 51, "symmetry": "A1", "allowed_in": "Raman and infrared", "gruneisen_parameter": null, "slope_cm-1_per_GPa": null, "kinetic_energy_and_motion": "Cs 88%"}, {"frequency_cm-1": 55, "symmetry": "B1", "allowed_in": "Raman and infrared", "gruneisen_parameter": null, "slope_cm-1_per_GPa": null, "kinetic_energy_and_motion": "Cs 84%"}, {"frequency_cm-1": 58, "symmetry": "B1", "allowed_in": "Raman and infrared", "gruneisen_parameter": null, "slope_cm-1_per_GPa": null, "kinetic_energy_and_motion": "O 52%, Cs 21%, Zn 20%"}, {"frequency_cm-1": 58, "symmetry": "A2", "allowed_in": "Raman", "gruneisen_parameter": null, "slope_cm-1_per_GPa": null, "kinetic_energy_and_motion": "Cs 88%"}, {"frequency_cm-1": 60, "symmetry": "A1", "allowed_in": "Raman and infrared", "gruneisen_parameter": null, "slope_cm-1_per_GPa": null, "kinetic_energy_and_motion": "Cs 80%"}, {"frequency_cm-1": 62, "symmetry": "B2", "allowed_in": "Raman and infrared", "gruneisen_parameter": null, "slope_cm-1_per_GPa": null, "kinetic_energy_and_motion": "O 53%, Zn 29%"}, {"frequency_cm-1": 67, "symmetry": "B2", "allowed_in": "Raman and infrared", "gruneisen_parameter": null, "slope_cm-1_per_GPa": null, "kinetic_energy_and_motion": "Cs 77%"}, {"frequency_cm-1": 68, "symmetry": "A2", "allowed_in": "Raman", "gruneisen_parameter": null, "slope_cm-1_per_GPa": null, "kinetic_energy_and_motion": "Cs 64%, O 28%"}, {"frequency_cm-1": 70, "symmetry": "A2", "allowed_in": "Raman", "gruneisen_parameter": null, "slope_cm-1_per_GPa": null, "kinetic_energy_and_motion": "Cs 95%"}, {"frequency_cm-1": 77, "symmetry": "B2", "allowed_in": "Raman and infrared", "gruneisen_parameter": null, "slope_cm-1_per_GPa": null, "kinetic_energy_and_motion": "Cs 65%, Zn 15%"}, {"frequency_cm-1": 80, "symmetry": "A1", "allowed_in": "Raman and infrared", "gruneisen_parameter": null, "slope_cm-1_per_GPa": null, "kinetic_energy_and_motion": "Cs 44%, O 26%, Zn 21%"}, {"frequency_cm-1": 81, "symmetry": "A2", "allowed_in": "Raman", "gruneisen_parameter": null, "slope_cm-1_per_GPa": null, "kinetic_energy_and_motion": "O 42%, Zn 36%"}, {"frequency_cm-1": 85, "symmetry": "B1", "allowed_in": "Raman and infrared", "gruneisen_parameter": null, "slope_cm-1_per_GPa": null, "kinetic_energy_and_motion": "O 38%, Cs 37%, Zn 19%"}, {"frequency_cm-1": 92, "symmetry": "B2", "allowed_in": "Raman and infrared", "gruneisen_parameter": null, "slope_cm-1_per_GPa": null, "kinetic_energy_and_motion": "O 60%, Zn 20%, Cs 19%; turns PO₄ groups"}, {"frequency_cm-1": 103, "symmetry": "A1", "allowed_in": "Raman and infrared", "gruneisen_parameter": null, "slope_cm-1_per_GPa": null, "kinetic_energy_and_motion": "Zn 54%, O 30%"}, {"frequency_cm-1": 104, "symmetry": "B1", "allowed_in": "Raman and infrared", "gruneisen_parameter": null, "slope_cm-1_per_GPa": null, "kinetic_energy_and_motion": "O 44%, Zn 39%"}, {"frequency_cm-1": 115, "symmetry": "B2", "allowed_in": "Raman and infrared", "gruneisen_parameter": null, "slope_cm-1_per_GPa": null, "kinetic_energy_and_motion": "O 49%, Zn 25%, P 15%"}, {"frequency_cm-1": 116, "symmetry": "A1", "allowed_in": "Raman and infrared", "gruneisen_parameter": null, "slope_cm-1_per_GPa": null, "kinetic_energy_and_motion": "O 75%"}, {"frequency_cm-1": 125, "symmetry": "B2", "allowed_in": "Raman and infrared", "gruneisen_parameter": null, "slope_cm-1_per_GPa": null, "kinetic_energy_and_motion": "O 71%"}, {"frequency_cm-1": 125, "symmetry": "A2", "allowed_in": "Raman", "gruneisen_parameter": null, "slope_cm-1_per_GPa": null, "kinetic_energy_and_motion": "O 79%; turns PO₄ groups"}, {"frequency_cm-1": 128, "symmetry": "A1", "allowed_in": "Raman and infrared", "gruneisen_parameter": null, "slope_cm-1_per_GPa": null, "kinetic_energy_and_motion": "O 82%; turns PO₄ groups"}, {"frequency_cm-1": 134, "symmetry": "B1", "allowed_in": "Raman and infrared", "gruneisen_parameter": null, "slope_cm-1_per_GPa": null, "kinetic_energy_and_motion": "O 69%"}, {"frequency_cm-1": 138, "symmetry": "A2", "allowed_in": "Raman", "gruneisen_parameter": null, "slope_cm-1_per_GPa": null, "kinetic_energy_and_motion": "Zn 53%, O 37%"}, {"frequency_cm-1": 153, "symmetry": "A2", "allowed_in": "Raman", "gruneisen_parameter": null, "slope_cm-1_per_GPa": null, "kinetic_energy_and_motion": "Zn 49%, O 32%, P 18%"}, {"frequency_cm-1": 155, "symmetry": "B1", "allowed_in": "Raman and infrared", "gruneisen_parameter": null, "slope_cm-1_per_GPa": null, "kinetic_energy_and_motion": "O 45%, Zn 45%"}, {"frequency_cm-1": 203, "symmetry": "B1", "allowed_in": "Raman and infrared", "gruneisen_parameter": null, "slope_cm-1_per_GPa": null, "kinetic_energy_and_motion": "O 67%, Zn 20%"}, {"frequency_cm-1": 205, "symmetry": "B2", "allowed_in": "Raman and infrared", "gruneisen_parameter": null, "slope_cm-1_per_GPa": null, "kinetic_energy_and_motion": "O 57%, Zn 37%"}, {"frequency_cm-1": 222, "symmetry": "A1", "allowed_in": "Raman and infrared", "gruneisen_parameter": null, "slope_cm-1_per_GPa": null, "kinetic_energy_and_motion": "Zn 58%, O 38%"}, {"frequency_cm-1": 224, "symmetry": "A2", "allowed_in": "Raman", "gruneisen_parameter": null, "slope_cm-1_per_GPa": null, "kinetic_energy_and_motion": "O 50%, Zn 40%"}, {"frequency_cm-1": 243, "symmetry": "B2", "allowed_in": "Raman and infrared", "gruneisen_parameter": null, "slope_cm-1_per_GPa": null, "kinetic_energy_and_motion": "O 66%, Zn 29%"}, {"frequency_cm-1": 245, "symmetry": "B1", "allowed_in": "Raman and infrared", "gruneisen_parameter": null, "slope_cm-1_per_GPa": null, "kinetic_energy_and_motion": "O 53%, Zn 39%"}, {"frequency_cm-1": 248, "symmetry": "A1", "allowed_in": "Raman and infrared", "gruneisen_parameter": null, "slope_cm-1_per_GPa": null, "kinetic_energy_and_motion": "O 61%, Zn 33%"}, {"frequency_cm-1": 255, "symmetry": "A2", "allowed_in": "Raman", "gruneisen_parameter": null, "slope_cm-1_per_GPa": null, "kinetic_energy_and_motion": "O 54%, Zn 32%"}, {"frequency_cm-1": 274, "symmetry": "B1", "allowed_in": "Raman and infrared", "gruneisen_parameter": null, "slope_cm-1_per_GPa": null, "kinetic_energy_and_motion": "O 64%, Zn 23%"}, {"frequency_cm-1": 276, "symmetry": "A1", "allowed_in": "Raman and infrared", "gruneisen_parameter": null, "slope_cm-1_per_GPa": null, "kinetic_energy_and_motion": "O 77%"}, {"frequency_cm-1": 277, "symmetry": "A2", "allowed_in": "Raman", "gruneisen_parameter": null, "slope_cm-1_per_GPa": null, "kinetic_energy_and_motion": "O 70%, P 18%"}, {"frequency_cm-1": 279, "symmetry": "A1", "allowed_in": "Raman and infrared", "gruneisen_parameter": null, "slope_cm-1_per_GPa": null, "kinetic_energy_and_motion": "O 59%, Zn 34%"}, {"frequency_cm-1": 279, "symmetry": "B2", "allowed_in": "Raman and infrared", "gruneisen_parameter": null, "slope_cm-1_per_GPa": null, "kinetic_energy_and_motion": "O 55%, Zn 38%"}, {"frequency_cm-1": 290, "symmetry": "B2", "allowed_in": "Raman and infrared", "gruneisen_parameter": null, "slope_cm-1_per_GPa": null, "kinetic_energy_and_motion": "O 53%, Zn 36%"}, {"frequency_cm-1": 293, "symmetry": "A2", "allowed_in": "Raman", "gruneisen_parameter": null, "slope_cm-1_per_GPa": null, "kinetic_energy_and_motion": "O 63%, Zn 29%"}, {"frequency_cm-1": 310, "symmetry": "B1", "allowed_in": "Raman and infrared", "gruneisen_parameter": null, "slope_cm-1_per_GPa": null, "kinetic_energy_and_motion": "O 53%, Zn 38%"}, {"frequency_cm-1": 405, "symmetry": "A1", "allowed_in": "Raman and infrared", "gruneisen_parameter": null, "slope_cm-1_per_GPa": null, "kinetic_energy_and_motion": "O 90%; bends PO₄ groups"}, {"frequency_cm-1": 405, "symmetry": "A2", "allowed_in": "Raman", "gruneisen_parameter": null, "slope_cm-1_per_GPa": null, "kinetic_energy_and_motion": "O 92%; bends PO₄ groups"}, {"frequency_cm-1": 406, "symmetry": "B1", "allowed_in": "Raman and infrared", "gruneisen_parameter": null, "slope_cm-1_per_GPa": null, "kinetic_energy_and_motion": "O 93%; bends PO₄ groups"}, {"frequency_cm-1": 410, "symmetry": "B2", "allowed_in": "Raman and infrared", "gruneisen_parameter": null, "slope_cm-1_per_GPa": null, "kinetic_energy_and_motion": "O 91%; bends PO₄ groups"}, {"frequency_cm-1": 438, "symmetry": "A1", "allowed_in": "Raman and infrared", "gruneisen_parameter": null, "slope_cm-1_per_GPa": null, "kinetic_energy_and_motion": "O 91%; bends PO₄ groups"}, {"frequency_cm-1": 441, "symmetry": "A2", "allowed_in": "Raman", "gruneisen_parameter": null, "slope_cm-1_per_GPa": null, "kinetic_energy_and_motion": "O 91%; bends PO₄ groups"}, {"frequency_cm-1": 443, "symmetry": "B1", "allowed_in": "Raman and infrared", "gruneisen_parameter": null, "slope_cm-1_per_GPa": null, "kinetic_energy_and_motion": "O 90%; bends PO₄ groups"}, {"frequency_cm-1": 450, "symmetry": "B2", "allowed_in": "Raman and infrared", "gruneisen_parameter": null, "slope_cm-1_per_GPa": null, "kinetic_energy_and_motion": "O 91%; bends PO₄ groups"}, {"frequency_cm-1": 565, "symmetry": "A1", "allowed_in": "Raman and infrared", "gruneisen_parameter": null, "slope_cm-1_per_GPa": null, "kinetic_energy_and_motion": "O 67%, P 29%; bends PO₄ groups"}, {"frequency_cm-1": 566, "symmetry": "B1", "allowed_in": "Raman and infrared", "gruneisen_parameter": null, "slope_cm-1_per_GPa": null, "kinetic_energy_and_motion": "O 69%, P 28%; bends PO₄ groups"}, {"frequency_cm-1": 567, "symmetry": "A2", "allowed_in": "Raman", "gruneisen_parameter": null, "slope_cm-1_per_GPa": null, "kinetic_energy_and_motion": "O 69%, P 28%; bends PO₄ groups"}, {"frequency_cm-1": 568, "symmetry": "B2", "allowed_in": "Raman and infrared", "gruneisen_parameter": null, "slope_cm-1_per_GPa": null, "kinetic_energy_and_motion": "O 68%, P 29%; bends PO₄ groups"}, {"frequency_cm-1": 573, "symmetry": "B2", "allowed_in": "Raman and infrared", "gruneisen_parameter": null, "slope_cm-1_per_GPa": null, "kinetic_energy_and_motion": "O 68%, P 29%; bends PO₄ groups"}, {"frequency_cm-1": 574, "symmetry": "A2", "allowed_in": "Raman", "gruneisen_parameter": null, "slope_cm-1_per_GPa": null, "kinetic_energy_and_motion": "O 72%, P 25%; bends PO₄ groups"}, {"frequency_cm-1": 575, "symmetry": "A1", "allowed_in": "Raman and infrared", "gruneisen_parameter": null, "slope_cm-1_per_GPa": null, "kinetic_energy_and_motion": "O 70%, P 27%; bends PO₄ groups"}, {"frequency_cm-1": 579, "symmetry": "B1", "allowed_in": "Raman and infrared", "gruneisen_parameter": null, "slope_cm-1_per_GPa": null, "kinetic_energy_and_motion": "O 73%, P 24%; bends PO₄ groups"}, {"frequency_cm-1": 598, "symmetry": "B2", "allowed_in": "Raman and infrared", "gruneisen_parameter": null, "slope_cm-1_per_GPa": null, "kinetic_energy_and_motion": "O 69%, P 30%; bends PO₄ groups"}, {"frequency_cm-1": 598, "symmetry": "B1", "allowed_in": "Raman and infrared", "gruneisen_parameter": null, "slope_cm-1_per_GPa": null, "kinetic_energy_and_motion": "O 70%, P 29%; bends PO₄ groups"}, {"frequency_cm-1": 604, "symmetry": "A1", "allowed_in": "Raman and infrared", "gruneisen_parameter": null, "slope_cm-1_per_GPa": null, "kinetic_energy_and_motion": "O 69%, P 28%; bends PO₄ groups"}, {"frequency_cm-1": 618, "symmetry": "A2", "allowed_in": "Raman", "gruneisen_parameter": null, "slope_cm-1_per_GPa": null, "kinetic_energy_and_motion": "O 71%, P 24%; bends PO₄ groups"}, {"frequency_cm-1": 983, "symmetry": "B2", "allowed_in": "Raman and infrared", "gruneisen_parameter": null, "slope_cm-1_per_GPa": null, "kinetic_energy_and_motion": "O 93%; stretches P–O"}, {"frequency_cm-1": 984, "symmetry": "B1", "allowed_in": "Raman and infrared", "gruneisen_parameter": null, "slope_cm-1_per_GPa": null, "kinetic_energy_and_motion": "O 93%; stretches P–O"}, {"frequency_cm-1": 984, "symmetry": "A2", "allowed_in": "Raman", "gruneisen_parameter": null, "slope_cm-1_per_GPa": null, "kinetic_energy_and_motion": "O 94%; stretches P–O"}, {"frequency_cm-1": 984, "symmetry": "A1", "allowed_in": "Raman and infrared", "gruneisen_parameter": null, "slope_cm-1_per_GPa": null, "kinetic_energy_and_motion": "O 89%; stretches P–O"}, {"frequency_cm-1": 1001, "symmetry": "B2", "allowed_in": "Raman and infrared", "gruneisen_parameter": null, "slope_cm-1_per_GPa": null, "kinetic_energy_and_motion": "O 59%, P 41%; stretches P–O antisymmetrically"}, {"frequency_cm-1": 1001, "symmetry": "A1", "allowed_in": "Raman and infrared", "gruneisen_parameter": null, "slope_cm-1_per_GPa": null, "kinetic_energy_and_motion": "O 59%, P 41%; stretches P–O antisymmetrically"}, {"frequency_cm-1": 1006, "symmetry": "A2", "allowed_in": "Raman", "gruneisen_parameter": null, "slope_cm-1_per_GPa": null, "kinetic_energy_and_motion": "O 60%, P 40%; stretches P–O antisymmetrically"}, {"frequency_cm-1": 1011, "symmetry": "B1", "allowed_in": "Raman and infrared", "gruneisen_parameter": null, "slope_cm-1_per_GPa": null, "kinetic_energy_and_motion": "O 61%, P 39%; stretches P–O antisymmetrically"}, {"frequency_cm-1": 1034, "symmetry": "B2", "allowed_in": "Raman and infrared", "gruneisen_parameter": null, "slope_cm-1_per_GPa": null, "kinetic_energy_and_motion": "O 66%, P 34%; stretches P–O antisymmetrically"}, {"frequency_cm-1": 1036, "symmetry": "A1", "allowed_in": "Raman and infrared", "gruneisen_parameter": null, "slope_cm-1_per_GPa": null, "kinetic_energy_and_motion": "O 66%, P 34%; stretches P–O antisymmetrically"}, {"frequency_cm-1": 1054, "symmetry": "B1", "allowed_in": "Raman and infrared", "gruneisen_parameter": null, "slope_cm-1_per_GPa": null, "kinetic_energy_and_motion": "O 62%, P 38%; stretches P–O antisymmetrically"}, {"frequency_cm-1": 1066, "symmetry": "A2", "allowed_in": "Raman", "gruneisen_parameter": null, "slope_cm-1_per_GPa": null, "kinetic_energy_and_motion": "O 64%, P 36%; stretches P–O antisymmetrically"}, {"frequency_cm-1": 1073, "symmetry": "A1", "allowed_in": "Raman and infrared", "gruneisen_parameter": null, "slope_cm-1_per_GPa": null, "kinetic_energy_and_motion": "O 66%, P 34%; stretches P–O antisymmetrically"}, {"frequency_cm-1": 1128, "symmetry": "A2", "allowed_in": "Raman", "gruneisen_parameter": null, "slope_cm-1_per_GPa": null, "kinetic_energy_and_motion": "O 63%, P 37%; stretches P–O antisymmetrically"}, {"frequency_cm-1": 1134, "symmetry": "B1", "allowed_in": "Raman and infrared", "gruneisen_parameter": null, "slope_cm-1_per_GPa": null, "kinetic_energy_and_motion": "O 65%, P 35%; stretches P–O antisymmetrically"}, {"frequency_cm-1": 1138, "symmetry": "B2", "allowed_in": "Raman and infrared", "gruneisen_parameter": null, "slope_cm-1_per_GPa": null, "kinetic_energy_and_motion": "O 65%, P 35%; stretches P–O antisymmetrically"}], "bulk_modulus_GPa": 46, "percent_change_of_axes_for_1_percent_of_volume": {"a": 0.41, "b": 0.37, "c": 0.22}}, "ground_state": {"method": "r²SCAN", "program": "dft", "energy_above_hull_meV_per_atom": 0, "magnetic_order": "none"}, "notes_on_the_results": {"notes": ["The line at 37 cm⁻¹ moves too unevenly on the two sides to have a single slope. Squeezing and stretching give Grüneisen parameters of 5.02 and 0.52. Any other figure for such a line is the mean of the two sides', and counts as no value.", "An imaginary frequency means that in r²SCAN the crystal would distort along that vibration. Moving the atoms along the vibration at 30i cm⁻¹ would lower the space group to P2_1.", "No shift counts as a value, since the structure is unstable as calculated.", "Its harmonic spectrum, by frozen waves, has a mode of 30i cm⁻¹ at Γ, so the crystal may distort at 0 K, and all of this is for the undistorted structure."]}, "run_times": {"this_property": ["r²SCAN relaxation in a fixed cell, 6 runs (28 atoms, 90 k-points): from 24 s (4 steps) to 54 s (5 steps) on 16 vCPUs, summing to 4.0 min.", "r²SCAN DFPT Γ-point phonons with their ground state, 3 runs (28 atoms, 24 k-points): 1.8 to 2.4 min each on 16 vCPUs (Intel Xeon), summing to 6.4 min.", "Together these used 2.8 vCPU-hours."]}}